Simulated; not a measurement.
{"formula": "Cr4RhIr7", "space_group": "P-1", "property": "magnetic ground state among collinear orders", "method": {"name": "r²SCAN", "program": "dft", "known_error": "On metals of V to Ni other than oxides and halides in our tests, it told rightly whether a magnet has a net moment or is an antiferromagnet in 82 of 96, made strong magnets' net moments 14% too large on average, and gave moments to 13 of 22 that have no magnetic order. Its competing phases and elements may have used any of our builds. Put on one zero, their energies agreed within 0.13 meV per atom in nine of ten, but about one magnetic run in fifty ended in another state."}, "notes": ["The moments are spins alone, and a site's is that within a sphere whose radius is about 0.4 of its atom's shortest bond.", "A label such as Cr1 counts that element's sites, in the structure's order.", "The values with spin–orbit coupling rest on a further run, with no atom moved and the spins started along c. All the others leave it out.", "Moments that are too large can reverse the polarisation's sign, as they do in iron.", "r²SCAN puts the magnetic metals Cr, Fe and Co too low in energy beside many of their compounds, so one that has been made can seem unstable, most of all where that element is among its competing phases.", "In our tests r²SCAN made most magnetic metals' net moments too large, a few by over half. A weak moment can be several times too large, and even a large one may not be real.", "r²SCAN's large moments on Cr made several metals' volumes over 5% too large in our tests."], "caution": "Some of these results are doubtful; see the notes after them.", "values": {"magnetic_order": "ferrimagnetic", "kind_of_order_is_decided_in_this_method": false, "net_moment_μB_per_formula_unit": 0.86, "magnetisation_T": 0.061, "site_moments_μB": {"Cr1": -2.46, "Cr2": 2.62, "Rh": -0.08, "Ir1": -0.06, "Ir2": -0.05, "Ir3": 0.18, "Ir4": 0.18}, "spin_polarisation_at_fermi_level_percent": -5, "with_spin_orbit": {"sizes_of_spin_moments_μB": {"Cr": {"from": 2.46, "to": 2.61}, "Ir": {"from": 0.06, "to": 0.17}}, "net_spin_moment_μB_per_formula_unit": 0.83}, "without_it_on_the_same_k_points": {"sizes_of_spin_moments_μB": {"Cr": {"from": 2.46, "to": 2.62}, "Ir": {"from": 0.05, "to": 0.18}}, "net_spin_moment_μB_per_formula_unit": 0.87}, "list_of_orders": [{"order": "the ground state's order (spins opposed in all of the Cr1–Cr2 pairs at 2.70 Å and none of the Cr2–Cr2 pairs at 2.74 Å)", "energy_meV_per_magnetic_atom": 0}, {"order": "spins opposed in all of the Cr1–Cr2 pairs at 2.70 Å, all of the Cr2–Cr2 pairs at 2.74 Å and none of the Cr1–Cr1 pairs at 3.72 Å", "energy_meV_per_magnetic_atom": 11.6}, {"order": "spins opposed in half of the Cr1–Cr2 pairs at 2.70 Å and none of the Cr2–Cr2 pairs at 2.74 Å", "energy_meV_per_magnetic_atom": 42}]}, "structure": {"cell": {"a": 4.699, "b": 5.376, "c": 7.207, "alpha": 68.73, "beta": 77.63, "gamma": 90.2}, "sites": [["Cr", "2i", 0.2207, 0.3408, 0.3342], ["Cr", "2i", 0.2708, 0.9177, 0.6688], ["Rh", "1a", 0, 0, 0], ["Ir", "1c", 0, 0.5, 0], ["Ir", "2i", 0.2221, 0.8352, 0.341], ["Ir", "2i", 0.2815, 0.4183, 0.6632], ["Ir", "2i", 0.4949, 0.248, 0.0062]], "relaxed_in": "r²SCAN", "starting_structure": "a calculated one from the Alexandria database"}, "ground_state": {"method": "r²SCAN", "program": "dft", "energy_above_hull_meV_per_atom": 79}, "notes_on_the_results": {"notes": ["By their coarse meshes of k-points, the list's energies can be several meV off.", "The polarisation is averaged over about 0.1 eV, and is negative since it favours the minority spin.", "The magnetic order is undecided, since the lowest states are too close to rank with confidence. One of them has opposed spins and no net moment, and the values are for another. Spins are opposed in all of the Cr1–Cr2 pairs at 2.70 Å and in none of the Cr2–Cr2 pairs at 2.74 Å.", "This is the lowest state found from 35 collinear starts. The list's distances and energies, per Cr, are from rougher runs with fewer k-points, on the structure relaxed from parallel spins. Some spins of a parallel start turned over by themselves, so there is no relaxed parallel state to compare with. The list leaves out further states, from +66 up."]}}